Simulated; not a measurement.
{"material": "amorphous SiO₂/largely crystalline HfO₂ with an oxide layer of 75% Gd and 25% B", "family": "dipole layers between amorphous silica and largely crystalline hafnia", "design": {"dopant": "B", "codopant": "Gd", "share": 75}, "added_cations_1e14_per_cm2": {"B": 1.81, "Gd": 5.44}, "method": "Learned potentials made this structure. NEP89 quenched the two films, and PET-MAD relaxed them, and then, with every mass set to 25 u, melted the middle of the stack at 5000 K, held it at 3200 K for 4.5 ps, cooled it to 1400 K in 9 ps and then to 100 K, and relaxed it. r²SCAN in VASP at 420 eV (PAW, Γ point, dipole correction) then relaxed it for up to 12 steps, towards 0.12 eV/Å. Atoms tagged 0 stayed where the potentials put them, and those tagged 2 moved as one body. A threshold shift is the vacuum step of a blank, which is the same stack with a layer of HfO₂, less this stack's. The learned potential is poor for open 4f shells, so it melted Y in place of Gd, and only the DFT relaxation tells the two apart. There Gd is trivalent, with its 4f electrons held in the core, so their levels are left out of the gap. Our DFT code has no PAW file of Eu, Gd or Yb with 4f in the core, so VASP calculated these cells. The undoped ones are our DFT code's.", "check_against_measurements": "This method missed its check: for six elements, differences between mean shifts were 0.32 V off, where 0.25 was allowed and predicting no change gives 0.44. That supports a large change's direction, and not its size. The other quantities are unchecked. No measured shift was compared for B. Measured with Gd alone, in other stacks: about −0.35 V from a cap of unknown dose, though +0.11 V without the gate's silicon overlayer (Caraveo-Frescas et al., Applied Physics Letters, 2012).", "limits": "There is no silicon channel, gate metal or fixed charge, and the layer was put at the interface by hand. The potentials have no explicit long-range electrostatics. PET-MAD's energies favour large dipoles more than r²SCAN's do, so it probably exaggerates differences between layers. The slab's free faces can set its gap. The melt's height is fixed by an assumed volume for each oxide, which the added thickness mostly repeats.", "note": "This is one small glass. Its step scatters from glass to glass by 0.6 to 1.2 V, depending on the layer, so only the mean of many is a prediction. A state's shares are of its weight inside VASP's PAW spheres, and another division would give other shares.", "zero_of_the_shifts": "The blank only adds HfO₂ to HfO₂, which should shift nothing, yet its vacuum step lies 0.26 ± 0.05 V from that of the stack with no layer, for an unknown cause. So the zero of these shifts is unsure by about that much, and those from the blank were mostly more negative than the measured ones.", "threshold_shift_of_all_cells_V": {"mean": -0.361, "standard_error": 0.087, "cells": 128, "mean_from_the_stack_with_no_layer": -0.096}, "r2SCAN": {"vacuum_step_hafnia_less_silica_eV": -1.603, "slab_gap_eV": 4.126, "highest_filled_state_shares": {"Si": 0.0, "O": 0.94, "Hf": 0.06, "Gd": 0.0, "B": 0.0}, "lowest_empty_state_shares": {"Si": 0.0, "O": 0.2, "Hf": 0.59, "Gd": 0.19, "B": 0.01}, "threshold_shift_V": -0.263, "largest_force_left_eV_per_angstrom": 0.088, "dopants": {"B": {"effective_coordination_number": 3.42, "oxygen_bond_angstrom": 1.43, "share_of_its_oxygens_on_Si": 0.14, "share_of_its_oxygens_on_Hf": 0.86}, "Gd": {"effective_coordination_number": 5.64, "oxygen_bond_angstrom": 2.309, "share_of_its_oxygens_on_Si": 0.43, "share_of_its_oxygens_on_Hf": 0.77}}, "Si_O_Si_bridges": 41, "oxygens_on_one_Si": 15, "O_O_bonds": 0}, "structure_from_the_learned_potentials": {"cell_angstrom": [10.5, 10.5, 29.0], "elements": "Si O O O O Si O Si O O O O O O O O Si O O O O Si Si O Si Si Si Si O O O O O O O O O Si O O O Si Si O O O Si O Si Si Si Si O O Si O O O O O O O Si Si O O Si Si O Si O O O O O O O Hf O O O O O O Hf Hf Hf Hf Hf Hf Hf O O Hf Hf Hf Hf Hf Hf Hf Hf Hf Hf O O O O O Hf O O O Hf O O Hf O O O O O O O O O O O O O Hf O O Hf O O O O O Hf O O O O O Gd O Gd O O B O O O Gd O Gd O Gd O O O O Gd B", "tags": "00000110011001011111111110001000100000011011111001110100100101001111111022111212111212111222212111111221221221112122111222122212221122221112211211111111111111111111", "positions_angstrom": [[9.438, 1.567, 7.308], [3.667, 6.087, 7.468], [10.252, 8.343, 5.688], [7.912, 2.169, 7.461], [0.241, 3.894, 8.589], [0.99, 5.654, 11.597], [5.798, 3.802, 16.116], [0.986, 3.529, 7.216], [6.335, 0.138, 7.223], [6.928, 5.479, 11.099], [5.231, 1.316, 11.604], [3.45, 8.221, 8.991], [4.907, 9.695, 5.331], [1.263, 2.109, 10.885], [9.073, 8.654, 8.187], [2.77, 8.896, 14.195], [10.387, 4.613, 15.594], [7.661, 0.625, 10.738], [1.43, 5.861, 10.027], [2.609, 4.968, 18.879], [5.783, 7.604, 12.011], [6.256, 6.866, 10.66], [8.875, 0.389, 11.768], [1.201, 5.37, 16.095], [10.496, 5.166, 9.53], [6.342, 1.71, 7.578], [2.511, 9.424, 8.401], [1.383, 8.343, 5.891], [0.622, 7.083, 12.286], [2.467, 2.821, 7.338], [5.47, 8.047, 7.271], [5.261, 2.635, 6.762], [7.852, 4.441, 13.322], [9.355, 0.16, 6.528], [1.267, 4.969, 6.542], [10.402, 2.577, 6.452], [9.43, 6.233, 8.928], [3.481, 10.419, 5.743], [10.253, 1.352, 8.702], [1.83, 10.362, 9.499], [5.169, 6.463, 9.535], [2.72, 5.62, 6.221], [6.703, 4.308, 12.16], [10.14, 4.77, 11.129], [5.934, 1.868, 9.143], [5.705, 10.01, 13.471], [2.5, 10.472, 14.193], [7.583, 8.795, 5.942], [6.082, 9.27, 6.407], [6.457, 1.702, 10.645], [4.948, 0.862, 13.117], [8.885, 7.688, 9.445], [2.229, 6.995, 5.457], [10.216, 0.075, 10.958], [9.071, 9.065, 6.599], [2.196, 9.582, 5.172], [3.104, 0.389, 15.676], [1.453, 8.596, 7.497], [3.56, 4.339, 5.555], [7.322, 7.726, 9.808], [3.37, 10.364, 7.383], [9.656, 8.139, 10.772], [4.518, 7.212, 8.28], [3.714, 2.834, 6.242], [9.24, 1.446, 12.947], [8.455, 7.069, 12.84], [9.7, 8.115, 12.426], [8.396, 5.83, 13.893], [5.359, 1.879, 14.347], [0.69, 0.926, 9.974], [7.076, 3.022, 11.296], [3.457, 1.497, 5.312], [0.299, 9.616, 21.801], [3.804, 1.842, 22.009], [0.16, 3.092, 15.167], [2.026, 8.694, 20.109], [7.222, 0.934, 18.706], [7.302, 0.37, 23.39], [4.208, 0.976, 19.44], [7.298, 9.616, 21.803], [9.107, 4.955, 16.543], [7.438, 8.671, 17.722], [1.966, 2.704, 20.213], [5.55, 6.777, 23.821], [2.777, 6.079, 17.234], [3.802, 0.368, 23.388], [0.808, 9.467, 18.631], [7.446, 9.736, 19.676], [6.526, 8.267, 13.736], [2.05, 8.207, 22.286], [9.051, 2.96, 22.305], [9.049, 4.334, 23.774], [2.052, 1.52, 23.825], [8.675, 7.105, 18.403], [5.551, 8.207, 22.285], [4.449, 3.746, 14.605], [1.764, 1.957, 16.191], [7.351, 4.225, 19.684], [3.808, 8.908, 16.241], [3.674, 2.88, 19.291], [3.856, 9.587, 19.666], [7.3, 5.626, 23.4], [3.8, 5.627, 23.399], [2.798, 9.685, 17.95], [9.05, 6.776, 23.82], [5.549, 9.581, 23.752], [5.732, 10.013, 16.701], [2.048, 4.334, 23.774], [5.552, 2.959, 22.306], [0.541, 0.704, 17.38], [3.129, 2.689, 17.388], [8.491, 1.21, 16.367], [0.3, 5.626, 23.398], [3.859, 5.403, 15.724], [3.799, 4.367, 21.82], [0.302, 0.37, 23.388], [10.414, 7.919, 17.866], [1.044, 0.695, 14.321], [5.585, 3.374, 19.961], [0.3, 4.368, 21.819], [5.55, 4.335, 23.774], [7.301, 4.369, 21.819], [4.326, 7.348, 17.61], [0.301, 1.845, 22.01], [9.054, 9.579, 23.753], [2.049, 6.776, 23.819], [2.659, 2.895, 14.564], [3.801, 7.09, 22.004], [0.3, 7.09, 22.002], [9.051, 8.206, 22.286], [5.656, 8.782, 20.046], [8.975, 2.955, 20.169], [2.053, 2.959, 22.305], [9.052, 1.519, 23.827], [7.3, 7.09, 22.002], [7.303, 1.844, 22.011], [6.926, 5.893, 18.533], [10.346, 3.316, 17.82], [9.201, 1.568, 18.258], [5.554, 1.519, 23.828], [2.052, 9.582, 23.754], [5.186, 7.82, 15.137], [9.526, 10.365, 19.317], [3.796, 9.615, 21.8], [1.446, 7.063, 14.355], [10.367, 8.591, 13.912], [0.962, 2.706, 12.901], [7.95, 3.372, 17.898], [9.295, 5.213, 18.897], [9.161, 4.183, 17.724], [8.66, 8.029, 20.076], [1.786, 4.887, 12.755], [9.953, 5.57, 14.314], [9.386, 0.021, 14.678], [7.369, 6.475, 14.946], [5.892, 6.049, 16.522], [5.265, 4.352, 12.907], [6.419, 1.762, 16.593], [7.622, 9.231, 15.399], [2.132, 7.756, 16.328], [3.31, 0.714, 13.021], [8.54, 9.499, 12.628], [0.674, 4.329, 19.667], [6.916, 9.316, 16.57]]}, "structure_after_r2SCAN": {"cell_angstrom": [10.5, 10.5, 29.0], "elements": "Si O O O O Si O Si O O O O O O O O Si O O O O Si Si O Si Si Si Si O O O O O O O O O Si O O O Si Si O O O Si O Si Si Si Si O O Si O O O O O O O Si Si O O Si Si O Si O O O O O O O Hf O O O O O O Hf Hf Hf Hf Hf Hf Hf O O Hf Hf Hf Hf Hf Hf Hf Hf Hf Hf O O O O O Hf O O O Hf O O Hf O O O O O O O O O O O O O Hf O O Hf O O O O O Hf O O O O O Gd O Gd O O B O O O Gd O Gd O Gd O O O O Gd B", "tags": "00000110011001011111111110001000100000011011111001110100100101001111111022111212111212111222212111111221221221112122111222122212221122221112211211111111111111111111", "positions_angstrom": [[9.438, 1.567, 7.308], [3.667, 6.087, 7.468], [10.252, 8.343, 5.688], [7.912, 2.169, 7.461], [0.241, 3.894, 8.589], [1.052, 5.57, 11.559], [5.726, 3.634, 16.077], [0.986, 3.529, 7.216], [6.335, 0.138, 7.223], [6.931, 5.351, 11.02], [5.252, 1.225, 11.592], [3.45, 8.221, 8.991], [4.907, 9.695, 5.331], [1.304, 2.114, 10.836], [9.073, 8.654, 8.187], [2.809, 8.682, 14.204], [10.37, 4.393, 15.624], [7.654, 0.473, 10.756], [1.458, 5.819, 9.99], [2.695, 4.764, 18.84], [5.82, 7.43, 12.051], [6.29, 6.777, 10.655], [8.881, 0.291, 11.79], [1.174, 5.136, 16.178], [10.495, 5.162, 9.518], [6.342, 1.71, 7.578], [2.511, 9.424, 8.401], [1.383, 8.343, 5.891], [0.682, 6.988, 12.259], [2.467, 2.821, 7.338], [5.47, 8.047, 7.271], [5.261, 2.635, 6.762], [7.902, 4.324, 13.243], [9.355, 0.16, 6.528], [1.267, 4.969, 6.542], [10.402, 2.577, 6.452], [9.43, 6.233, 8.928], [3.481, 10.419, 5.743], [10.253, 1.352, 8.702], [1.826, 10.348, 9.5], [5.195, 6.462, 9.518], [2.72, 5.62, 6.221], [6.743, 4.186, 12.096], [10.172, 4.728, 11.114], [5.94, 1.807, 9.146], [5.835, 9.878, 13.402], [2.54, 10.262, 14.147], [7.583, 8.795, 5.942], [6.082, 9.27, 6.407], [6.481, 1.584, 10.631], [4.997, 0.689, 13.083], [8.917, 7.694, 9.457], [2.229, 6.995, 5.457], [10.244, 0.095, 10.981], [9.071, 9.065, 6.599], [2.196, 9.582, 5.172], [3.127, 0.191, 15.639], [1.453, 8.596, 7.497], [3.56, 4.339, 5.555], [7.37, 7.694, 9.884], [3.37, 10.364, 7.383], [9.739, 8.127, 10.765], [4.518, 7.212, 8.28], [3.714, 2.834, 6.242], [9.205, 1.345, 12.987], [8.542, 6.928, 12.784], [9.774, 8.013, 12.426], [8.468, 5.692, 13.836], [5.334, 1.712, 14.325], [0.699, 0.923, 9.959], [7.146, 2.893, 11.258], [3.457, 1.497, 5.312], [0.261, 9.429, 21.775], [3.765, 1.655, 21.983], [0.156, 2.868, 15.201], [1.99, 8.546, 20.077], [7.22, 0.73, 18.75], [7.264, 0.183, 23.364], [4.151, 0.84, 19.412], [7.26, 9.429, 21.777], [9.058, 4.728, 16.533], [7.45, 8.462, 17.713], [1.931, 2.561, 20.193], [5.512, 6.59, 23.795], [2.82, 5.866, 17.179], [3.763, 0.182, 23.362], [0.816, 9.249, 18.55], [7.431, 9.526, 19.672], [6.589, 8.123, 13.733], [2.012, 8.02, 22.26], [9.013, 2.774, 22.279], [9.011, 4.148, 23.748], [2.014, 1.333, 23.799], [8.642, 6.911, 18.42], [5.513, 8.02, 22.259], [4.44, 3.576, 14.526], [1.8, 1.741, 16.137], [7.313, 4.04, 19.676], [3.824, 8.699, 16.222], [3.638, 2.756, 19.278], [3.825, 9.46, 19.657], [7.262, 5.44, 23.374], [3.762, 5.44, 23.373], [2.827, 9.48, 17.918], [9.012, 6.589, 23.794], [5.511, 9.394, 23.726], [5.715, 9.789, 16.722], [2.01, 4.148, 23.748], [5.514, 2.772, 22.28], [0.517, 0.47, 17.254], [3.113, 2.48, 17.371], [8.422, 1.034, 16.396], [0.262, 5.439, 23.372], [3.814, 5.251, 15.582], [3.76, 4.18, 21.794], [0.263, 0.183, 23.362], [10.415, 7.647, 17.918], [1.098, 0.518, 14.234], [5.548, 3.193, 19.943], [0.261, 4.181, 21.793], [5.512, 4.148, 23.748], [7.263, 4.182, 21.793], [4.355, 7.114, 17.534], [0.263, 1.658, 21.984], [9.015, 9.392, 23.727], [2.011, 6.589, 23.793], [2.657, 2.714, 14.518], [3.763, 6.903, 21.978], [0.261, 6.903, 21.976], [9.013, 8.019, 22.26], [5.618, 8.64, 20.012], [8.926, 2.775, 20.17], [2.014, 2.772, 22.279], [9.013, 1.332, 23.801], [7.262, 6.903, 21.976], [7.264, 1.658, 21.985], [6.896, 5.704, 18.531], [10.29, 3.112, 17.854], [9.176, 1.36, 18.242], [5.515, 1.332, 23.802], [2.014, 9.395, 23.728], [5.231, 7.679, 15.095], [9.545, 10.139, 19.24], [3.758, 9.428, 21.774], [1.525, 6.815, 14.333], [10.413, 8.413, 13.95], [0.932, 2.6, 12.874], [7.883, 3.164, 17.903], [9.225, 5.014, 18.888], [9.098, 3.972, 17.737], [8.632, 7.832, 20.087], [1.844, 4.798, 12.723], [9.999, 5.351, 14.313], [9.438, -0.1, 14.727], [7.449, 6.344, 14.893], [5.94, 5.848, 16.452], [5.315, 4.193, 12.866], [6.329, 1.581, 16.663], [7.635, 9.07, 15.409], [2.133, 7.551, 16.353], [3.379, 0.447, 12.97], [8.621, 9.384, 12.649], [0.678, 4.242, 19.634], [6.916, 9.121, 16.572]]}, "run_times": ["melt and quench of 2 cells with the learned potential PET-MAD, 64 runs (164 atoms): 2,567 to 9,556 s each on 4 vCPUs (AMD EPYC, Intel Xeon).", "r²SCAN relaxation in VASP, 128 runs (164 atoms): 756 to 5,720 s each on 16 vCPUs (AMD EPYC, Intel Xeon).", "HSE06 single point in VASP, 4 runs (164 atoms): 1,456 to 2,248 s each on 16 vCPUs (AMD EPYC, Intel Xeon)."]}